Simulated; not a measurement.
{"material": "amorphous Ge₂₉Sb₂₀Se₅₁", "nominal_atomic_percent": {"Ge": 29.0, "Sb": 20.0, "Se": 51.0}, "how_its_cells_were_made": "A learned potential (a NEP) cooled 6 melts of about 100 atoms (starting temperature 1200 K) at 0.7 K/ps, under 0.3 GPa, and another, PET-MAD, annealed them. VASP, in r²SCAN+rVV10 without spin, then relaxed each glass's atoms and volume at 0 K. The melts were cooled under a load, which was chosen to bring six trial glasses near their measured densities. So fast a quench leaves more disorder than a real glass has, and the composition may really crystallise or unmix.", "cell": "Number 5 of 6. One cell's values scatter about the glass's.", "atoms_in_the_cell": {"Ge": 29, "Sb": 20, "Se": 51}, "structure": {"method": "A learned potential's quench, last relaxed in r²SCAN+rVV10 by our DFT code.", "cubic_cell_side_angstrom": 14.214, "positions_angstrom": {"Ge": [[10.79, 10.0, 9.95], [1.46, 5.09, 4.16], [13.36, 8.0, 0.03], [7.14, 4.98, 12.02], [3.63, 11.96, 10.07], [4.19, 11.6, 1.72], [4.23, 2.36, 13.64], [9.8, 0.86, 0.63], [12.12, 7.95, 9.98], [7.33, 11.2, 3.49], [13.18, 7.59, 7.84], [2.19, 8.92, 8.78], [7.15, 2.17, 9.3], [1.34, 0.34, 9.05], [8.08, 1.76, 13.23], [9.66, 6.81, 7.8], [5.85, 10.73, 10.22], [10.02, 12.7, 1.27], [7.51, 7.6, 2.53], [4.0, 2.68, 7.16], [5.91, 5.26, 0.22], [0.81, 10.78, 3.25], [9.51, 2.83, 8.58], [11.53, 10.8, 0.77], [8.38, 3.67, 5.59], [1.08, 7.21, 2.81], [5.05, 5.1, 4.21], [12.9, 5.4, 11.92], [3.34, 13.39, 4.81]], "Sb": [[5.63, 8.12, 11.01], [3.04, 13.19, 12.46], [4.95, 7.02, 8.43], [12.14, 13.36, 12.03], [0.18, 5.19, 7.69], [4.6, 9.9, 13.88], [9.65, 10.42, 7.53], [6.05, 12.57, 6.85], [2.34, 0.9, 0.55], [11.48, 13.57, 8.21], [9.1, 10.06, 12.08], [13.41, 0.04, 2.02], [10.72, 5.71, 10.13], [12.39, 10.23, 3.3], [4.39, 14.17, 2.31], [7.87, 12.12, 9.03], [1.9, 2.55, 3.33], [7.08, 0.26, 11.23], [1.26, 4.65, 0.07], [10.39, 4.11, 2.26]], "Se": [[10.43, 8.9, 14.02], [2.47, 12.7, 8.06], [6.32, 3.08, 4.53], [2.38, 1.37, 5.71], [11.38, 13.2, 3.35], [4.55, 1.04, 11.6], [9.21, 3.66, 12.35], [9.39, 1.67, 6.39], [1.74, 7.31, 0.42], [7.99, 12.85, 5.09], [3.71, 4.56, 12.94], [10.41, 0.83, 9.98], [7.97, 8.51, 7.58], [9.66, 12.56, 12.53], [13.29, 11.58, 13.58], [12.91, 7.65, 2.75], [2.53, 6.66, 9.45], [5.08, 10.46, 3.69], [6.34, 7.06, 4.52], [2.28, 10.09, 10.84], [6.47, 8.18, 0.41], [8.06, 7.08, 11.04], [0.9, 12.74, 4.55], [0.32, 9.52, 7.46], [5.76, 3.95, 10.21], [6.37, 2.57, 0.56], [11.36, 7.76, 6.27], [0.85, 0.03, 11.38], [7.68, 12.2, 1.38], [4.01, 4.82, 2.17], [13.63, 0.74, 7.71], [1.86, 11.12, 1.15], [13.52, 2.16, 3.48], [9.17, 1.9, 2.68], [9.99, 5.06, 4.59], [12.05, 1.4, 0.03], [13.96, 7.64, 11.46], [2.42, 2.44, 9.07], [8.83, 9.31, 3.61], [13.56, 5.08, 5.23], [7.9, 5.05, 7.42], [8.57, 5.85, 1.22], [4.1, 9.29, 7.4], [12.67, 5.6, 0.12], [12.57, 11.71, 9.87], [6.02, 11.62, 12.55], [3.22, 5.48, 5.77], [2.04, 8.91, 4.15], [5.51, 0.72, 7.95], [0.61, 3.98, 11.89], [12.22, 4.11, 8.66]]}}, "density": {"method": "The volume that VASP's r²SCAN+rVV10 gave after the learned potential's quench.", "known_error": "It was about 4% under the measured density in 32 chalcogenide glasses and films.", "g_per_cm3": 4.95}, "thermal_conductivity": {"method": "Calculated by the harmonic theory of Allen and Feldman, in r²SCAN+rVV10 without spin, by our plane-wave PAW DFT code. That relaxed the cell's atoms again at its volume, to 0.003 eV/Å, and found its force constants by perturbation theory, at 300 eV and Γ. They were interpolated to 4×4×4 wavevectors, with the long-ranged forces of the Born charges. A mode's diffusivity sums its couplings to the others by the heat flux, and we gave that sum's delta function a Gaussian's standard deviation of 0.38 meV, which is four spacings of the lower half of the modes. The modes have Bose–Einstein statistics, and the structure is frozen at every temperature. Anharmonicity, the long free paths of sound waves, any electrons' heat and a film's interfaces are left out.", "known_error": "It usually reads low, and it failed its check on changes. For about 35 chalcogenide glasses and films at room temperature, it gave a median of about 0.75 of the measured value, and 0.6 to 1.15 for eight in ten. Most bulk selenides read about 0.7, as did Ge₂Sb₂Te₅, the best-measured film, while one laboratory's films and two Te-rich glasses mostly read high. It followed the changes among bulk Ge–Ga–Se glasses, but among like tellurides it did worse than assuming none. Other temperatures are unchecked, and many such glasses soften or crystallise below 600 K.", "at_300_k_w_per_m_k": 0.172, "along_x_y_and_z_at_300_k_w_per_m_k": [0.17, 0.18, 0.165], "by_temperature_w_per_m_k": {"100 K": 0.155, "150 K": 0.165, "200 K": 0.169, "250 K": 0.171, "300 K": 0.172, "400 K": 0.173, "500 K": 0.173, "600 K": 0.174}}, "dielectric_response": {"method": "Perturbation theory in r²SCAN+rVV10 by our DFT code, on one shifted k-point, with the ions' part from the harmonic modes at Γ. One soft mode can dominate that part in a cell.", "known_error": "These weren't checked against measurements, and defect levels in a quenched cell's gap can inflate them. In 99 chalcogenide cells the electronic constant was a median 6% above that of a method in VASP, and the static one 9%. In this cell, the program warned that the k-points may be too few for this response.", "electronic_dielectric_constant": 12.3, "static_dielectric_constant": 23.7, "mean_born_charges_e": {"Ge": 2.17, "Sb": 1.92, "Se": -1.99}}, "run_times": ["r²SCAN+rVV10 relaxation, perturbation theory with a field and Allen–Feldman sums in our DFT code (100 atoms): 1,302 s on 16 vCPUs (AMD EPYC)."]}